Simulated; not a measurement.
{"series": "XPS lines: B in place of the Si on the dangling bonds in a stack of HfO₂ on Si(001)", "what_changes": "the site. The atom with the hole differs too, as each member says", "about": "These values are gathered from the members' own records, and the series may have further members that aren't given here. A pair of members is compared in the methods that have both. The methods disagree on it if two put it in opposite orders, each by more than any stated margin, and it's otherwise too close to tell if one is within that margin. Signs are counted likewise. A percentage is null where the mean size is within the margin. Agreement between methods doesn't show that they're right.", "quantities": [{"quantity": "the added atom's B 1s binding energy from the valence edge of Si, in eV, with the defect in charge 0", "methods_and_checks": ["XPS binding energies by ΔSCF in VASP 6.6.1, with plane waves to 420 eV and PAW potentials, in the screened hybrid HSE06, the meta-GGA r²SCAN and the GGA PBEsol, each self-consistent. A binding energy is the total energy with one core electron taken from one atom, less the ground state's, with the atoms held. The valence electrons relax about the hole. The hole is spherical and has no spin, and the other core electrons are frozen, so there are no multiplets, spin–orbit splittings, satellites or widths. The structures were relaxed beforehand in our DFT code's HSE06. The runs have the one k-point (¼, ¼, ¼). The electron leaves the cell, and the hole's periodic images are removed by this study's own solution of Komsa and Pasquarello's model, with the layers' calculated optical permittivities. That leaves a lone hole at its nearest interface, with the thick layer on each side going on for ever, and with any layer of under 8.5 Å between them as it is. No layer has free carriers. The defect has the lowest form that a search found near its site, from starts that were built by rule or proposed by learned potentials. It's named as it was built, and its bonds show what it became. Only a few of the added and near atoms have a hole. Most near ones were picked for a bond to an added atom or for the largest change of their potential in our DFT code, so they aren't typical. Each charge has the spin that a search for lower electronic states found in our DFT code, and keeps it with the hole. Of the charges that stayed at the defect, those given are up to three that HSE06 has lowest as the Fermi level crosses the gap of Si, with the one at its top, and the neutral one of a bare O vacancy. None under −4 was tried, and those over +4 only for some impurities and added protons. The defect's own images are removed by that model too, with static permittivities, and its cell is lined up with the clean stack at the far atoms. Each binding energy is calculated as a difference from the same line in a gas, and put on an absolute scale by the measured B 1s at 202.85 eV in BF₃ (as given in Beach, Lawrence Berkeley Laboratory report LBL-19459, 1985). A shift uses no measured value. The valence edge of Si is its bulk's, at the layer's middle in the clean stack, in each functional's own bands, and a crystal's includes spin–orbit coupling. Its distance from this cell's last filled level is our DFT code's, with r²SCAN's for PBEsol. A measurement from the Fermi level is higher by that level's height over the edge. Against measurements, this study's HSE06 values (r²SCAN's at metals) were off on average by 0.32 eV (28.4%) in 55 shifts of atoms at interfaces or defects (with the right sign in 50 of the 51 of 0.3 eV or more), 0.33 eV (12.1%) in 16 shifts between layers (with the right sign in 16 of the 16 of 0.3 eV or more) and 0.42 eV (42% of a typical shift of 1 eV) in 38 lines counted from another element's or from a metal's Fermi level. Our marks are 25% with nine right signs in ten for each of the first two groups, and 0.5 eV for the third. By those, the first misses. Without GeO₂'s values, whose miss led us to change Ge's PAW file, the first group was 0.29 eV (26.6%) off, and the first misses. 49 more measured values have no calculated one. A measured peak's assignment to a bonding is itself often inferred, and some were measured on another shell, as Ga's and Ge's 3d. As a test of the frozen core, HSE06's shifts between gas molecules were set against all-electron ΔSCF in PySCF: B 1s was, in one shift, 0.33 eV (7%) too large. Each value is one atom's, in one small model, and atoms of one bonding differ by a few tenths of an eV in a glass. The core is frozen but for the hole."], "members": [{"member": "a dangling bond on Si, backed by two Si and one O, with B in place of the Si (built at H113 and Si102), 0.9 Å into the Si from interface 1: B238, added, with bonds to two Si and one O", "HSE06": 189.81, "r²SCAN": 189.84, "PBEsol": 190.3}, {"member": "a dangling bond on Si, backed by two Si and one O, with B in place of the Si (built at H122 and Si4), 1.1 Å into the Si from interface 2: B238, added, with bonds to two Si and one O", "HSE06": 189.45, "r²SCAN": 189.55, "PBEsol": 190.05}], "agreement": {"margin": 0.1, "all methods": {"on_each_member's_sign": {"agree": 2, "disagree": 0}, "on_each_pair's_order": {"agree": 1, "disagree": 0}}, "r²SCAN against HSE06": {"on_each_member's_sign": {"agree": 2, "disagree": 0}, "on_each_pair's_order": {"agree": 1, "disagree": 0}, "mean_difference": 0.065, "mean_absolute_difference_as_percent_of_the_mean_size": 0.0, "mean_absolute_difference_in_changes_between_members_as_percent_of_their_mean_size": 19.4}, "PBEsol against HSE06": {"on_each_member's_sign": {"agree": 2, "disagree": 0}, "on_each_pair's_order": {"agree": 1, "disagree": 0}, "mean_difference": 0.545, "mean_absolute_difference_as_percent_of_the_mean_size": 0.3, "mean_absolute_difference_in_changes_between_members_as_percent_of_their_mean_size": 30.6}}}, {"quantity": "the change that the defect makes in an atom's O 1s binding energy, in eV, with the defect in charge 0", "methods_and_checks": ["XPS binding energies by ΔSCF in VASP 6.6.1, with plane waves to 420 eV and PAW potentials, in the screened hybrid HSE06, the meta-GGA r²SCAN and the GGA PBEsol, each self-consistent. A binding energy is the total energy with one core electron taken from one atom, less the ground state's, with the atoms held. The valence electrons relax about the hole. The hole is spherical and has no spin, and the other core electrons are frozen, so there are no multiplets, spin–orbit splittings, satellites or widths. The structures were relaxed beforehand in our DFT code's HSE06. The runs have the one k-point (¼, ¼, ¼). The electron leaves the cell, and the hole's periodic images are removed by this study's own solution of Komsa and Pasquarello's model, with the layers' calculated optical permittivities. That leaves a lone hole at its nearest interface, with the thick layer on each side going on for ever, and with any layer of under 8.5 Å between them as it is. No layer has free carriers. The defect has the lowest form that a search found near its site, from starts that were built by rule or proposed by learned potentials. It's named as it was built, and its bonds show what it became. Only a few of the added and near atoms have a hole. Most near ones were picked for a bond to an added atom or for the largest change of their potential in our DFT code, so they aren't typical. Each charge has the spin that a search for lower electronic states found in our DFT code, and keeps it with the hole. Of the charges that stayed at the defect, those given are up to three that HSE06 has lowest as the Fermi level crosses the gap of Si, with the one at its top, and the neutral one of a bare O vacancy. None under −4 was tried, and those over +4 only for some impurities and added protons. The defect's own images are removed by that model too, with static permittivities, and its cell is lined up with the clean stack at the far atoms. Each binding energy is calculated as a difference from the same line in a gas, and put on an absolute scale by the measured O 1s at 539.9 eV in H₂O (as given in Huang, J. Chem. Theory Comput., 20, 7990, 2024). A shift uses no measured value. The valence edge of Si is its bulk's, at the layer's middle in the clean stack, in each functional's own bands, and a crystal's includes spin–orbit coupling. Its distance from this cell's last filled level is our DFT code's, with r²SCAN's for PBEsol. A measurement from the Fermi level is higher by that level's height over the edge. Against measurements, this study's HSE06 values (r²SCAN's at metals) were off on average by 0.32 eV (28.4%) in 55 shifts of atoms at interfaces or defects (with the right sign in 50 of the 51 of 0.3 eV or more), 0.33 eV (12.1%) in 16 shifts between layers (with the right sign in 16 of the 16 of 0.3 eV or more) and 0.42 eV (42% of a typical shift of 1 eV) in 38 lines counted from another element's or from a metal's Fermi level. Our marks are 25% with nine right signs in ten for each of the first two groups, and 0.5 eV for the third. By those, the first misses. Without GeO₂'s values, whose miss led us to change Ge's PAW file, the first group was 0.29 eV (26.6%) off, and the first misses. 49 more measured values have no calculated one. A measured peak's assignment to a bonding is itself often inferred, and some were measured on another shell, as Ga's and Ge's 3d. Of the shifts in the first two groups, O's 12 were 0.50 eV (32.1%) off. As a test of the frozen core, HSE06's shifts between gas molecules were set against all-electron ΔSCF in PySCF: O 1s was, on average over 15 shifts, 0.02 eV (1%) off. Each value is one atom's, in one small model, and atoms of one bonding differ by a few tenths of an eV in a glass. The core is frozen but for the hole."], "members": [{"member": "a dangling bond on Si, backed by two Si and one O, with B in place of the Si (built at H113 and Si102), 0.9 Å into the Si from interface 1: O107, bonded to the added B, with bonds to one B and one Si", "HSE06": 0.38, "r²SCAN": 0.35, "PBEsol": 0.35}, {"member": "a dangling bond on Si, backed by two Si and one O, with B in place of the Si (built at H122 and Si4), 1.1 Å into the Si from interface 2: O117, bonded to the added B, with bonds to one B and one Si", "HSE06": 0.48, "r²SCAN": 0.46, "PBEsol": 0.46}], "agreement": {"margin": 0.1, "all methods": {"on_each_member's_sign": {"agree": 2, "disagree": 0}, "on_each_pair's_order": {"agree": 0, "disagree": 0, "too_close_to_tell": 1}}, "r²SCAN against HSE06": {"on_each_member's_sign": {"agree": 2, "disagree": 0}, "on_each_pair's_order": {"agree": 0, "disagree": 0, "too_close_to_tell": 1}, "mean_difference": -0.025, "mean_absolute_difference_as_percent_of_the_mean_size": 5.8, "mean_absolute_difference_in_changes_between_members_as_percent_of_their_mean_size": null}, "PBEsol against HSE06": {"on_each_member's_sign": {"agree": 2, "disagree": 0}, "on_each_pair's_order": {"agree": 0, "disagree": 0, "too_close_to_tell": 1}, "mean_difference": -0.025, "mean_absolute_difference_as_percent_of_the_mean_size": 5.8, "mean_absolute_difference_in_changes_between_members_as_percent_of_their_mean_size": null}}}, {"quantity": "the change that the defect makes in an atom's Si 2p binding energy, in eV, with the defect in charge 0", "methods_and_checks": ["XPS binding energies by ΔSCF in VASP 6.6.1, with plane waves to 420 eV and PAW potentials, in the screened hybrid HSE06, the meta-GGA r²SCAN and the GGA PBEsol, each self-consistent. A binding energy is the total energy with one core electron taken from one atom, less the ground state's, with the atoms held. The valence electrons relax about the hole. The hole is spherical and has no spin, and the other core electrons are frozen, so there are no multiplets, spin–orbit splittings, satellites or widths. The structures were relaxed beforehand in our DFT code's HSE06. The runs have the one k-point (¼, ¼, ¼). The electron leaves the cell, and the hole's periodic images are removed by this study's own solution of Komsa and Pasquarello's model, with the layers' calculated optical permittivities. That leaves a lone hole at its nearest interface, with the thick layer on each side going on for ever, and with any layer of under 8.5 Å between them as it is. No layer has free carriers. The defect has the lowest form that a search found near its site, from starts that were built by rule or proposed by learned potentials. It's named as it was built, and its bonds show what it became. Only a few of the added and near atoms have a hole. Most near ones were picked for a bond to an added atom or for the largest change of their potential in our DFT code, so they aren't typical. Each charge has the spin that a search for lower electronic states found in our DFT code, and keeps it with the hole. Of the charges that stayed at the defect, those given are up to three that HSE06 has lowest as the Fermi level crosses the gap of Si, with the one at its top, and the neutral one of a bare O vacancy. None under −4 was tried, and those over +4 only for some impurities and added protons. The defect's own images are removed by that model too, with static permittivities, and its cell is lined up with the clean stack at the far atoms. Each binding energy is calculated as a difference from the same line in a gas, and put on an absolute scale by the measured Si 2p at 107.3 eV in SiH₄ (as given in Ozaki, arXiv:1607.05544, 2016). A shift uses no measured value. The valence edge of Si is its bulk's, at the layer's middle in the clean stack, in each functional's own bands, and a crystal's includes spin–orbit coupling. Its distance from this cell's last filled level is our DFT code's, with r²SCAN's for PBEsol. A measurement from the Fermi level is higher by that level's height over the edge. Against measurements, this study's HSE06 values (r²SCAN's at metals) were off on average by 0.32 eV (28.4%) in 55 shifts of atoms at interfaces or defects (with the right sign in 50 of the 51 of 0.3 eV or more), 0.33 eV (12.1%) in 16 shifts between layers (with the right sign in 16 of the 16 of 0.3 eV or more) and 0.42 eV (42% of a typical shift of 1 eV) in 38 lines counted from another element's or from a metal's Fermi level. Our marks are 25% with nine right signs in ten for each of the first two groups, and 0.5 eV for the third. By those, the first misses. Without GeO₂'s values, whose miss led us to change Ge's PAW file, the first group was 0.29 eV (26.6%) off, and the first misses. 49 more measured values have no calculated one. A measured peak's assignment to a bonding is itself often inferred, and some were measured on another shell, as Ga's and Ge's 3d. Of the shifts in the first two groups, Si's 36 were 0.20 eV (10.8%) off. As a test of the frozen core, HSE06's shifts between gas molecules were set against all-electron ΔSCF in PySCF: Si 2p was, on average over 5 shifts, 0.26 eV (12%) too large. Each value is one atom's, in one small model, and atoms of one bonding differ by a few tenths of an eV in a glass. The core is frozen but for the hole."], "members": [{"member": "a dangling bond on Si, backed by two Si and one O, with B in place of the Si (built at H113 and Si102), 0.9 Å into the Si from interface 1: Si94, bonded to the added B, with bonds to three Si and one B", "HSE06": -0.04, "r²SCAN": -0.04, "PBEsol": -0.04}, {"member": "a dangling bond on Si, backed by two Si and one O, with B in place of the Si (built at H122 and Si4), 1.1 Å into the Si from interface 2: Si11, bonded to the added B, with bonds to three Si and one B", "HSE06": -0.03, "r²SCAN": -0.02, "PBEsol": -0.03}], "agreement": {"margin": 0.1, "all methods": {"on_each_member's_sign": {"agree": 0, "disagree": 0, "too_close_to_tell": 2}, "on_each_pair's_order": {"agree": 0, "disagree": 0, "too_close_to_tell": 1}}, "r²SCAN against HSE06": {"on_each_member's_sign": {"agree": 0, "disagree": 0, "too_close_to_tell": 2}, "on_each_pair's_order": {"agree": 0, "disagree": 0, "too_close_to_tell": 1}, "mean_difference": 0.005, "mean_absolute_difference_as_percent_of_the_mean_size": null, "mean_absolute_difference_in_changes_between_members_as_percent_of_their_mean_size": null}, "PBEsol against HSE06": {"on_each_member's_sign": {"agree": 0, "disagree": 0, "too_close_to_tell": 2}, "on_each_pair's_order": {"agree": 0, "disagree": 0, "too_close_to_tell": 1}, "mean_difference": 0.0, "mean_absolute_difference_as_percent_of_the_mean_size": null, "mean_absolute_difference_in_changes_between_members_as_percent_of_their_mean_size": null}}}]}